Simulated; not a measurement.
{"formula": "Ti2NbV2B6", "space_group": "Cmmm", "property": "relaxed structure and formation energy", "method": {"name": "r²SCAN", "program": "dft", "known_error": "On alloys and other crystals with few anions or none in our tests, it missed measured formation enthalpies by 0.05 eV per atom and volumes by 1.5% on average. Its competing phases and elements may have used any of our builds. Put on one zero, their energies agreed within 0.13 meV per atom in nine of ten, but about one magnetic run in fifty ended in another state."}, "notes": ["A learned potential took the relaxation's first steps, and DFT finished it. No distortion of lower symmetry was looked for, except any that an order of spins or orbitals brings, so the crystal may be unstable against one.", "The hull is built from a list of measured and predicted phases of these elements, in the same method. Most of those were relaxed by a learned potential and then loosely by DFT, which in a few left the potential's cell as it was.", "In our tests the cohesive energies of 22 transition metals missed by 0.4 eV per atom on average, and a compound carries its elements' errors in proportion.", "The states at the Fermi level are averaged over about 0.1 eV.", "A label such as B1 counts that element's sites, in the structure's order.", "The formation energy is relative to ω-Ti (lower in r²SCAN than its usual form), bcc Nb, bcc V and α-rhombohedral B.", "Our list of phases has no other structure of this formula, so none was compared."], "values": {"formation_energy_eV_per_atom": -0.901, "energy_above_hull_meV_per_atom": 64, "cohesive_energy_eV_per_atom": 6.56, "band_gap_eV": 0.0, "states_at_fermi_level_per_eV_per_atom": 0.24, "unenhanced_sommerfeld_coefficient_mJ_per_K2_per_mol_of_atoms": 0.55, "density_g_per_cm3": 5.59, "volume_Å3_per_atom": 9.6, "magnetic_order": "none", "dimensions_of_bonding": 3, "is_polar": false, "nearest_neighbours_Å": {"B–B": 1.79, "V–B": 2.24, "Ti–B": 2.32, "Nb–B": 2.39}, "neighbours": {"Ti": "7 B (4 at 2.32, 2 at 2.35 and 1 at 2.36 Å), 4 V at 2.79 Å and 6 Ti (2 at 2.90, 2 at 3.04 and 2 at 3.18 Å)", "Nb": "12 B (8 at 2.39 and 4 at 2.46 Å), 4 V at 2.94 Å and 4 Nb (2 at 3.04 and 2 at 3.18 Å)", "V": "7 B (2 at 2.24, 4 at 2.29 and 1 at 2.47 Å), 4 Ti at 2.79 Å, 2 Nb at 2.94 Å and 4 V (2 at 3.04 and 2 at 3.18 Å)", "B1": "3 B (2 at 1.79 and 1 at 1.86 Å), 2 V at 2.24 Å and 4 Nb at 2.39 Å", "B2": "2 B at 1.79 Å (116° apart), 4 V at 2.29 Å, 1 Ti at 2.36 Å and 2 Nb at 2.46 Å", "B3": "2 B at 1.80 Å (115° apart), 6 Ti (4 at 2.32 and 2 at 2.35 Å) and 1 V at 2.47 Å"}, "lowest_mixture_of_other_formulas": [{"formula": "TiB2", "space_group": "P6/mmm", "share_of_atoms": 0.545, "formation_energy_eV_per_atom": -1.115, "structure_is_from": "the Materials Project"}, {"formula": "V3B2", "space_group": "P4/mbm", "share_of_atoms": 0.227, "formation_energy_eV_per_atom": -0.796, "structure_is_from": "the Materials Project"}, {"formula": "Nb2VB2", "space_group": "P4/mbm", "share_of_atoms": 0.227, "formation_energy_eV_per_atom": -0.773, "structure_is_by_analogy": true}], "energy_above_that_mixture_meV_per_atom": 64}, "structure": {"cell": {"a": 3.037, "b": 21.887, "c": 3.179}, "sites": [["Ti", "4i", 0, 0.3066, 0], ["Nb", "2c", 0.5, 0, 0.5], ["V", "4j", 0, 0.1148, 0.5], ["B", "4i", 0, 0.0426, 0], ["B", "4i", 0, 0.4142, 0], ["B", "4j", 0, 0.2278, 0.5]], "relaxed_in": "r²SCAN", "before_relaxation": {"source": "a calculated one from the Open Quantum Materials Database", "space_group": "Cmmm", "cell": {"a": 3.04, "b": 21.925, "c": 3.187}, "sites": [["Ti", "4i", 0, 0.3066, 0], ["Nb", "2c", 0.5, 0, 0.5], ["V", "4j", 0, 0.1152, 0.5], ["B", "4i", 0, 0.0429, 0], ["B", "4i", 0, 0.4142, 0], ["B", "4j", 0, 0.2279, 0.5]]}}, "notes_on_the_results": {"notes": ["No lower state came from starting with parallel or opposed spins."]}, "run_times": {"relaxation_and_ground_state": ["The learned potential PET-OMat, first guess at the structure, which DFT may not use (11 atoms): 7 s on 4 vCPUs (AMD EPYC).", "r²SCAN single point, 4 runs (11 atoms): from 16 s (495 k-points, light settings) to 38 s (960 k-points) on 4 vCPUs (Intel Xeon), summing to 89 s.", "r²SCAN single point, 8 runs (spin-polarised, light settings): from 5 s (11 atoms, 495 k-points) to 27 s (22 atoms, 240 k-points) on 16 vCPUs (Intel Xeon), summing to 2.3 min.", "r²SCAN relaxation (11 atoms, 480 k-points, 6 steps): 23 s on 16 vCPUs (Intel Xeon).", "r²SCAN single point with band energies (11 atoms, 540 k-points, bands at 463 k-points): 20 s on 16 vCPUs (Intel Xeon).", "Together these used 55 vCPU-minutes."]}}